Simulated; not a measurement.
{"material": "monolayer PtSe₂ on Pd(110)", "family": "contacts to monolayer semiconductors", "design": {"channel": "PtSe2", "contact": "Pd", "face": "(110)"}, "system": "monolayer PtSe₂ on Pd(110)", "channel": "PtSe₂", "contact": "Pd", "contact_structure": "fcc", "contact_face": "(110)", "method": "One unstrained sheet on a slab of the contact, relaxed in r²SCAN+rVV10 by our DFT code, with 0.1 eV of Gaussian smearing, from a structure that the learned potential PET-MAD had chosen and relaxed. The Fermi level and the electrostatic potential are from r²SCAN+rVV10 single points in our DFT code. The work of separation is from r²SCAN+rVV10 single points on the whole and its two parts, in our DFT code. The free sheet's HSE06 band edges, from our DFT code, with corrections for spin–orbit coupling and the k-mesh from r²SCAN+rVV10 in VASP 6.6.1 (our patched build), are placed by the electrostatic potential at the sheet's innermost atoms. The values are the cells' weighted mean. The sheet can shift the work function even of this contact's underside, so that is taken from a single point on each bare slab, with the contact's atoms left in place, in r²SCAN+rVV10 in our DFT code. The change in the vacuum level is counted from that bare underside too, so it includes any change that the sheet makes by moving the contact's top atoms.", "check_against_measurements": {"summary": "Against published spectra of 18 monolayers on clean conductors (such as those of Bruix et al.), hole barriers were 0.20 eV off (root mean square, and 0.64 at worst), and the change from one channel to another 0.13 eV off, while three monolayer transistors' electron barriers (Xing et al. and Liu et al.) were 0.16 to 0.63 eV under the calculated ones. The change from one contact to another is much less sure: in those spectra it was 0.23 eV off, no better than predicting no change (0.20), and in devices, mostly of thicker flakes that were calculated as one sheet, it was 0.34 eV off against 0.42, a gain that rests on one laboratory's series, with only 5 of 14 large calculated changes measured at half their size or more. One more measured contact gave no result, as its relaxation didn't settle. A later comparison, with one spectrum each of MoSSe, WSSe, PtTe₂, phosphorene, arsenene and PbI₂ (such as that of Sakano et al.), was worse: their hole barriers were 0.38 eV off (0.73 for phosphorene), and a change of channel 0.41 eV, against 0.73 for predicting none. Beyond those, only the dichalcogenides of Mo and W, PtSe₂, InSe and GaSe were compared. The other properties, the metallic compounds and most of the other contacts weren't.", "properties": {"electron barrier": {"bar": "missed, with an error of 0.23 eV in a change of contact in spectra, against 0.20 for predicting no change, though it met the bar in devices and, over all the spectra, for a change of channel", "least_change_taken_as_resolved": "0.45 eV"}, "hole barrier": {"bar": "missed, with an error of 0.23 eV in a change of contact in spectra, against 0.20 for predicting no change, though it met the bar in devices and, over all the spectra, for a change of channel", "least_change_taken_as_resolved": "0.45 eV"}}, "failed": {"a barrier's change between two contacts, against spectra": "an error in a change of 0.23 eV, against a bar of 0.40 and 0.20 for predicting no change, though it beat that against devices"}}, "limits": "This is an ideal, clean and static contact to an undoped sheet, unlike a metal that is evaporated straight onto one. The free sheet's edges are moved rigidly, which leaves out the contact's screening of the gap and the mixing of their states. Barriers read from transistors can be far lower. Only pure Fe, Co and Ni have spin, and no charge density wave is looked for, though a contact's free top layer can relax into one. A thin slab's work function and the change in its vacuum level swing with its thickness, and the sheet can settle differently on each slab. Here the two slabs' changes are 0.09 eV apart (1.8% of the work function).", "caution": "Some of these results are doubtful; see the notes after them.", "definitions": "The electron barrier is the sheet's conduction edge less the Fermi level, and the hole barrier the Fermi level less its valence edge. The spacing is between the two facing planes of atoms. The work of separation parts the two without letting either relax.", "free_sheet": {"structure": "1T", "lattice_A": [3.684, 3.684], "ionisation_energy_eV": 5.874, "electron_affinity_eV": 4.133}, "values": {"electron_barrier_eV": 1.113, "hole_barrier_eV": 0.628, "work_function_of_slab_underside_eV": 4.926, "vacuum_level_change_on_adding_sheet_eV": 0.168, "rigid_work_of_separation_J_per_m2": 1.743, "spacing_between_outer_planes_A": 2.035}, "cells": [{"contact_thickness": "6 planes", "contact_strains": [0.0302, -0.0398], "area_A2": 105.81, "weight": 0.5, "values": {"electron_barrier_eV": 1.115, "hole_barrier_eV": 0.626, "work_function_of_slab_underside_eV": 4.885, "vacuum_level_change_on_adding_sheet_eV": 0.213, "rigid_work_of_separation_J_per_m2": 1.777, "spacing_between_outer_planes_A": 2.044}, "largest_force_eV_per_A": 0.01, "structure_from_learned_potential": {"cell_A": [[-1.842, 9.572, 0.0], [-11.053, 0.0, 0.0], [0.0, 0.0, 25.706]], "symbols": ["Pt", "Se", "Se", "Pt", "Se", "Se", "Pt", "Se", "Se", "Pt", "Se", "Se", "Pt", "Se", "Se", "Pt", "Se", "Se", "Pt", "Se", "Se", "Pt", "Se", "Se", "Pt", "Se", "Se", "Pd", "Pd", "Pd", "Pd", "Pd", "Pd", "Pd", "Pd", "Pd", "Pd", "Pd", "Pd", "Pd", "Pd", "Pd", "Pd", "Pd", "Pd", "Pd", "Pd", "Pd", "Pd", "Pd", "Pd", "Pd", "Pd", "Pd", "Pd", "Pd", "Pd", "Pd", "Pd", "Pd", "Pd", "Pd", "Pd", "Pd", "Pd", "Pd", "Pd", "Pd", "Pd", "Pd", "Pd", "Pd", "Pd", "Pd", "Pd", "Pd", "Pd", "Pd", "Pd", "Pd", "Pd", "Pd", "Pd", "Pd", "Pd", "Pd", "Pd"], "positions_A": [[-10.133, 6.854, 17.227], [-10.176, 8.949, 18.633], [-8.251, 7.954, 16.015], [-11.984, 10.036, 17.239], [-12.006, 12.179, 18.559], [-10.13, 11.119, 15.981], [-13.805, 13.233, 17.171], [-13.808, 15.341, 18.518], [-11.967, 14.33, 15.783], [-6.422, 6.837, 17.31], [-6.416, 8.963, 18.706], [-4.602, 7.918, 15.972], [-8.283, 10.033, 17.37], [-8.291, 12.195, 18.673], [-6.448, 11.058, 16.044], [-10.123, 13.242, 17.267], [-10.147, 15.352, 18.61], [-8.216, 14.292, 15.937], [-2.742, 6.841, 17.204], [-2.722, 8.952, 18.601], [-0.935, 7.938, 15.782], [-4.584, 10.023, 17.318], [-4.535, 12.184, 18.61], [-2.85, 11.052, 15.803], [-6.41, 13.217, 17.288], [-6.378, 15.345, 18.602], [-4.594, 14.241, 15.779], [-9.181, 1.907, 13.795], [-4.599, 0.969, 13.751], [-7.365, 3.83, 13.871], [-10.21, 6.772, 14.042], [0.001, 0.005, 13.97], [-2.7, 2.81, 13.92], [-5.539, 5.75, 13.85], [-8.293, 8.627, 13.764], [-0.91, 4.769, 13.919], [-3.708, 7.665, 13.782], [-10.613, 9.079, 12.481], [-5.989, 8.127, 12.452], [-6.913, 1.446, 12.451], [-9.694, 4.334, 12.509], [-12.44, 7.182, 12.498], [-2.278, 0.486, 12.477], [-5.047, 3.364, 12.505], [-7.87, 6.223, 12.514], [-0.435, 2.38, 12.484], [-3.196, 5.243, 12.507], [-10.132, 6.701, 11.106], [-5.527, 5.744, 11.106], [-8.29, 8.615, 11.106], [-9.211, 1.914, 11.106], [-11.974, 4.786, 11.106], [-3.684, 7.658, 11.106], [-4.606, 0.957, 11.106], [-7.369, 3.829, 11.106], [0.0, 0.0, 11.106], [-2.763, 2.872, 11.106], [-9.672, 4.308, 9.708], [-5.066, 3.35, 9.708], [-7.829, 6.222, 9.708], [-10.593, 9.094, 9.708], [-0.461, 2.393, 9.708], [-3.224, 5.265, 9.708], [-5.987, 8.137, 9.708], [-6.908, 1.436, 9.708], [-1.382, 7.179, 9.708], [-2.303, 0.479, 9.708], [-9.211, 1.914, 8.279], [-4.606, 0.957, 8.279], [-7.369, 3.829, 8.279], [-10.132, 6.701, 8.279], [-11.053, 0.0, 8.279], [-2.763, 2.872, 8.279], [-5.527, 5.744, 8.279], [-8.29, 8.615, 8.279], [-0.921, 4.786, 8.279], [-3.684, 7.658, 8.279], [-10.593, 9.094, 7.0], [-5.987, 8.137, 7.0], [-6.908, 1.436, 7.0], [-9.672, 4.308, 7.0], [-12.435, 7.179, 7.0], [-2.303, 0.479, 7.0], [-5.066, 3.35, 7.0], [-7.829, 6.222, 7.0], [-11.514, 2.393, 7.0], [-3.224, 5.265, 7.0]]}, "structure_after_dft": {"cell_A": [[-1.842, 9.572, 0.0], [-11.053, 0.0, 0.0], [0.0, 0.0, 25.706]], "symbols": ["Pt", "Se", "Se", "Pt", "Se", "Se", "Pt", "Se", "Se", "Pt", "Se", "Se", "Pt", "Se", "Se", "Pt", "Se", "Se", "Pt", "Se", "Se", "Pt", "Se", "Se", "Pt", "Se", "Se", "Pd", "Pd", "Pd", "Pd", "Pd", "Pd", "Pd", "Pd", "Pd", "Pd", "Pd", "Pd", "Pd", "Pd", "Pd", "Pd", "Pd", "Pd", "Pd", "Pd", "Pd", "Pd", "Pd", "Pd", "Pd", "Pd", "Pd", "Pd", "Pd", "Pd", "Pd", "Pd", "Pd", "Pd", "Pd", "Pd", "Pd", "Pd", "Pd", "Pd", "Pd", "Pd", "Pd", "Pd", "Pd", "Pd", "Pd", "Pd", "Pd", "Pd", "Pd", "Pd", "Pd", "Pd", "Pd", "Pd", "Pd", "Pd", "Pd", "Pd"], "positions_A": [[-10.144, 6.863, 17.211], [-10.168, 8.958, 18.596], [-8.262, 7.959, 16.001], [-11.982, 10.043, 17.227], [-12.004, 12.187, 18.542], [-10.142, 11.136, 15.969], [-13.804, 13.236, 17.174], [-13.813, 15.356, 18.496], [-11.986, 14.332, 15.781], [-6.428, 6.843, 17.288], [-6.42, 8.974, 18.654], [-4.599, 7.914, 15.954], [-8.28, 10.043, 17.333], [-8.288, 12.204, 18.622], [-6.431, 11.07, 16.019], [-10.124, 13.252, 17.246], [-10.141, 15.357, 18.576], [-8.222, 14.302, 15.905], [-2.747, 6.849, 17.193], [-2.724, 8.956, 18.565], [-0.939, 7.946, 15.775], [-4.581, 10.03, 17.29], [-4.544, 12.188, 18.572], [-2.826, 11.062, 15.808], [-6.413, 13.227, 17.255], [-6.387, 15.348, 18.557], [-4.573, 14.24, 15.768], [-9.179, 1.892, 13.778], [-4.613, 0.953, 13.734], [-7.354, 3.811, 13.843], [-10.214, 6.764, 14.002], [-0.015, 0.002, 13.946], [-2.727, 2.826, 13.908], [-5.545, 5.748, 13.812], [-8.288, 8.604, 13.738], [-0.917, 4.76, 13.901], [-3.714, 7.655, 13.763], [-10.615, 9.079, 12.49], [-5.99, 8.129, 12.452], [-6.914, 1.443, 12.454], [-9.694, 4.32, 12.51], [-12.441, 7.17, 12.493], [-2.283, 0.488, 12.482], [-5.049, 3.352, 12.488], [-7.872, 6.212, 12.506], [-0.444, 2.383, 12.494], [-3.203, 5.238, 12.509], [-10.132, 6.701, 11.091], [-5.527, 5.744, 11.091], [-8.29, 8.615, 11.091], [-9.211, 1.914, 11.091], [-11.974, 4.786, 11.091], [-3.684, 7.658, 11.091], [-4.606, 0.957, 11.091], [-7.369, 3.829, 11.091], [0.0, 0.0, 11.091], [-2.763, 2.872, 11.091], [-9.672, 4.308, 9.727], [-5.066, 3.35, 9.727], [-7.829, 6.222, 9.727], [-10.593, 9.094, 9.727], [-0.461, 2.393, 9.727], [-3.224, 5.265, 9.727], [-5.987, 8.137, 9.727], [-6.908, 1.436, 9.727], [-1.382, 7.179, 9.727], [-2.303, 0.479, 9.727], [-9.211, 1.914, 8.294], [-4.606, 0.957, 8.294], [-7.369, 3.829, 8.294], [-10.132, 6.701, 8.294], [-11.053, 0.0, 8.294], [-2.763, 2.872, 8.294], [-5.527, 5.744, 8.294], [-8.29, 8.615, 8.294], [-0.921, 4.786, 8.294], [-3.684, 7.658, 8.294], [-10.593, 9.094, 7.042], [-5.987, 8.137, 7.042], [-6.908, 1.436, 7.042], [-9.672, 4.308, 7.042], [-12.435, 7.179, 7.042], [-2.303, 0.479, 7.042], [-5.066, 3.35, 7.042], [-7.829, 6.222, 7.042], [-11.514, 2.393, 7.042], [-3.224, 5.265, 7.042]]}}, {"contact_thickness": "7 planes", "contact_strains": [0.0302, -0.0398], "area_A2": 105.81, "weight": 0.5, "values": {"electron_barrier_eV": 1.111, "hole_barrier_eV": 0.63, "work_function_of_slab_underside_eV": 4.966, "vacuum_level_change_on_adding_sheet_eV": 0.124, "rigid_work_of_separation_J_per_m2": 1.709, "spacing_between_outer_planes_A": 2.026}, "largest_force_eV_per_A": 0.008, "structure_from_learned_potential": {"cell_A": [[-1.842, 9.572, 0.0], [-11.053, 0.0, 0.0], [0.0, 0.0, 27.101]], "symbols": ["Pt", "Se", "Se", "Pt", "Se", "Se", "Pt", "Se", "Se", "Pt", "Se", "Se", "Pt", "Se", "Se", "Pt", "Se", "Se", "Pt", "Se", "Se", "Pt", "Se", "Se", "Pt", "Se", "Se", "Pd", "Pd", "Pd", "Pd", "Pd", "Pd", "Pd", "Pd", "Pd", "Pd", "Pd", "Pd", "Pd", "Pd", "Pd", "Pd", "Pd", "Pd", "Pd", "Pd", "Pd", "Pd", "Pd", "Pd", "Pd", "Pd", "Pd", "Pd", "Pd", "Pd", "Pd", "Pd", "Pd", "Pd", "Pd", "Pd", "Pd", "Pd", "Pd", "Pd", "Pd", "Pd", "Pd", "Pd", "Pd", "Pd", "Pd", "Pd", "Pd", "Pd", "Pd", "Pd", "Pd", "Pd", "Pd", "Pd", "Pd", "Pd", "Pd", "Pd", "Pd", "Pd", "Pd", "Pd", "Pd", "Pd", "Pd", "Pd", "Pd", "Pd"], "positions_A": [[-12.832, 7.148, 18.713], [-12.785, 9.31, 20.002], [-11.094, 8.172, 17.2], [-14.662, 10.342, 18.68], [-14.628, 12.469, 19.996], [-12.845, 11.368, 17.174], [-16.514, 13.533, 18.705], [-16.51, 15.661, 20.101], [-14.695, 14.616, 17.371], [-9.179, 7.16, 18.629], [-9.2, 9.305, 19.946], [-7.324, 8.242, 17.365], [-11.002, 10.357, 18.56], [-11.004, 12.463, 19.909], [-9.166, 11.453, 17.167], [-12.834, 13.538, 18.597], [-12.812, 15.65, 19.995], [-11.028, 14.634, 17.172], [-5.48, 7.157, 18.762], [-5.489, 9.321, 20.062], [-3.643, 8.184, 17.436], [-7.32, 10.366, 18.653], [-7.345, 12.474, 20.0], [-5.415, 11.419, 17.327], [-9.172, 13.548, 18.617], [-9.216, 15.644, 20.024], [-7.29, 14.651, 17.409], [-9.194, 1.899, 15.306], [-4.605, 0.963, 15.27], [-7.445, 3.906, 15.435], [-10.12, 6.697, 15.356], [0.056, -0.05, 15.302], [-2.775, 2.886, 15.236], [-5.528, 5.764, 15.159], [-8.265, 8.614, 15.192], [-0.936, 4.792, 15.169], [-3.672, 7.67, 15.14], [-10.565, 9.081, 13.886], [-5.992, 8.149, 13.854], [-6.928, 1.463, 13.908], [-9.672, 4.31, 13.894], [-12.407, 7.188, 13.879], [-2.288, 0.494, 13.904], [-5.109, 3.355, 13.916], [-7.846, 6.209, 13.879], [-0.432, 2.373, 13.903], [-3.225, 5.257, 13.852], [-10.132, 6.701, 12.487], [-5.527, 5.744, 12.487], [-8.29, 8.615, 12.487], [-9.211, 1.914, 12.487], [-11.974, 4.786, 12.487], [-3.684, 7.658, 12.487], [-4.606, 0.957, 12.487], [-7.369, 3.829, 12.487], [0.0, 0.0, 12.487], [-2.763, 2.872, 12.487], [-9.672, 4.308, 11.102], [-5.066, 3.35, 11.102], [-7.829, 6.222, 11.102], [-10.593, 9.094, 11.102], [-0.461, 2.393, 11.102], [-3.224, 5.265, 11.102], [-5.987, 8.137, 11.102], [-6.908, 1.436, 11.102], [-1.382, 7.179, 11.102], [-2.303, 0.479, 11.102], [-9.211, 1.914, 9.714], [-4.606, 0.957, 9.714], [-7.369, 3.829, 9.714], [-10.132, 6.701, 9.714], [-11.053, 0.0, 9.714], [-2.763, 2.872, 9.714], [-5.527, 5.744, 9.714], [-8.29, 8.615, 9.714], [-0.921, 4.786, 9.714], [-3.684, 7.658, 9.714], [-10.593, 9.094, 8.285], [-5.987, 8.137, 8.285], [-6.908, 1.436, 8.285], [-9.672, 4.308, 8.285], [-12.435, 7.179, 8.285], [-2.303, 0.479, 8.285], [-5.066, 3.35, 8.285], [-7.829, 6.222, 8.285], [-11.514, 2.393, 8.285], [-3.224, 5.265, 8.285], [-10.132, 6.701, 7.0], [-5.527, 5.744, 7.0], [-8.29, 8.615, 7.0], [-9.211, 1.914, 7.0], [-0.921, 4.786, 7.0], [-3.684, 7.658, 7.0], [-4.606, 0.957, 7.0], [-7.369, 3.829, 7.0], [0.0, 0.0, 7.0], [-2.763, 2.872, 7.0]]}, "structure_after_dft": {"cell_A": [[-1.842, 9.572, 0.0], [-11.053, 0.0, 0.0], [0.0, 0.0, 27.101]], "symbols": ["Pt", "Se", "Se", "Pt", "Se", "Se", "Pt", "Se", "Se", "Pt", "Se", "Se", "Pt", "Se", "Se", "Pt", "Se", "Se", "Pt", "Se", "Se", "Pt", "Se", "Se", "Pt", "Se", "Se", "Pd", "Pd", "Pd", "Pd", "Pd", "Pd", "Pd", "Pd", "Pd", "Pd", "Pd", "Pd", "Pd", "Pd", "Pd", "Pd", "Pd", "Pd", "Pd", "Pd", "Pd", "Pd", "Pd", "Pd", "Pd", "Pd", "Pd", "Pd", "Pd", "Pd", "Pd", "Pd", "Pd", "Pd", "Pd", "Pd", "Pd", "Pd", "Pd", "Pd", "Pd", "Pd", "Pd", "Pd", "Pd", "Pd", "Pd", "Pd", "Pd", "Pd", "Pd", "Pd", "Pd", "Pd", "Pd", "Pd", "Pd", "Pd", "Pd", "Pd", "Pd", "Pd", "Pd", "Pd", "Pd", "Pd", "Pd", "Pd", "Pd", "Pd"], "positions_A": [[-12.836, 7.158, 18.672], [-12.798, 9.315, 19.955], [-11.089, 8.192, 17.185], [-14.667, 10.353, 18.637], [-14.643, 12.472, 19.943], [-12.833, 11.371, 17.15], [-16.524, 13.539, 18.667], [-16.519, 15.67, 20.037], [-14.699, 14.615, 17.342], [-9.182, 7.17, 18.595], [-9.205, 9.312, 19.91], [-7.339, 8.258, 17.339], [-11.007, 10.366, 18.548], [-11.014, 12.484, 19.871], [-9.189, 11.456, 17.148], [-12.845, 13.548, 18.574], [-12.817, 15.659, 19.944], [-11.044, 14.641, 17.145], [-5.479, 7.166, 18.711], [-5.494, 9.327, 20.0], [-3.63, 8.2, 17.404], [-7.324, 10.375, 18.614], [-7.348, 12.477, 19.95], [-5.42, 11.43, 17.287], [-9.187, 13.559, 18.582], [-9.218, 15.655, 19.967], [-7.304, 14.654, 17.381], [-9.197, 1.887, 15.294], [-4.6, 0.943, 15.254], [-7.445, 3.905, 15.412], [-10.137, 6.698, 15.339], [0.038, -0.049, 15.306], [-2.78, 2.885, 15.204], [-5.524, 5.745, 15.13], [-8.267, 8.598, 15.173], [-0.932, 4.78, 15.152], [-3.687, 7.655, 15.124], [-10.576, 9.085, 13.879], [-5.992, 8.148, 13.844], [-6.925, 1.448, 13.892], [-9.67, 4.297, 13.876], [-12.412, 7.188, 13.869], [-2.288, 0.483, 13.877], [-5.11, 3.345, 13.892], [-7.848, 6.211, 13.873], [-0.438, 2.365, 13.892], [-3.226, 5.259, 13.843], [-10.132, 6.701, 12.484], [-5.527, 5.744, 12.484], [-8.29, 8.615, 12.484], [-9.211, 1.914, 12.484], [-11.974, 4.786, 12.484], [-3.684, 7.658, 12.484], [-4.606, 0.957, 12.484], [-7.369, 3.829, 12.484], [0.0, 0.0, 12.484], [-2.763, 2.872, 12.484], [-9.672, 4.308, 11.107], [-5.066, 3.35, 11.107], [-7.829, 6.222, 11.107], [-10.593, 9.094, 11.107], [-0.461, 2.393, 11.107], [-3.224, 5.265, 11.107], [-5.987, 8.137, 11.107], [-6.908, 1.436, 11.107], [-1.382, 7.179, 11.107], [-2.303, 0.479, 11.107], [-9.211, 1.914, 9.732], [-4.606, 0.957, 9.732], [-7.369, 3.829, 9.732], [-10.132, 6.701, 9.732], [-11.053, 0.0, 9.732], [-2.763, 2.872, 9.732], [-5.527, 5.744, 9.732], [-8.29, 8.615, 9.732], [-0.921, 4.786, 9.732], [-3.684, 7.658, 9.732], [-10.593, 9.094, 8.309], [-5.987, 8.137, 8.309], [-6.908, 1.436, 8.309], [-9.672, 4.308, 8.309], [-12.435, 7.179, 8.309], [-2.303, 0.479, 8.309], [-5.066, 3.35, 8.309], [-7.829, 6.222, 8.309], [-11.514, 2.393, 8.309], [-3.224, 5.265, 8.309], [-10.132, 6.701, 7.055], [-5.527, 5.744, 7.055], [-8.29, 8.615, 7.055], [-9.211, 1.914, 7.055], [-0.921, 4.786, 7.055], [-3.684, 7.658, 7.055], [-4.606, 0.957, 7.055], [-7.369, 3.829, 7.055], [0.0, 0.0, 7.055], [-2.763, 2.872, 7.055]]}}], "notes_on_the_results": {"notes": ["the sheet is chemically bound, by over 1 J/m², so mixed states may lie in its gap, and the barriers only say where the free sheet's edges would lie"]}, "run_times": ["starting structure from the learned potential PET-MAD, 2 runs (87 to 97 atoms): 68 to 80 s each on 16 vCPUs (AMD EPYC).", "r²SCAN+rVV10 relaxation in our DFT code (87 atoms): 525 s on 16 vCPUs (AMD EPYC).", "r²SCAN+rVV10 single point in our DFT code, 2 runs (87 to 97 atoms): 216 to 273 s each on 60 vCPUs (AMD EPYC, Intel Xeon).", "r²SCAN+rVV10 single points on the whole and its two parts in our DFT code (87 atoms): 360 s on 16 vCPUs (AMD EPYC).", "r²SCAN+rVV10 relaxation in our DFT code (97 atoms): 560 s on 60 vCPUs (Intel Xeon).", "r²SCAN+rVV10 single points on the whole and its two parts in our DFT code (97 atoms): 170 s on 60 vCPUs (Intel Xeon).", "single point in r²SCAN+rVV10, in our DFT code, 2 runs (60 to 70 atoms): 91 to 195 s each on 16 vCPUs (AMD EPYC, Intel Xeon)."]}